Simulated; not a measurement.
{"formula": "Hf3NiAu2Zn3", "space_group": "P-62m", "property": "Mössbauer parameters", "of": {"nucleus": "197Au"}, "method": {"name": "r²SCAN", "program": "dft", "known_error": "Those of linear gold(I) were 11 to 38% too small, and those of square-planar gold(III) up to 1.9 mm/s off, most of all where the measured one is near zero."}, "notes": ["Spin–orbit coupling is left out, which can move the gradients at and beside Hf and Au. In our tests it moved some heavy elements' by next to nothing, and Bi's in Bi₂Se₃ by over half.", "The line was fitted to shifts from −1.47 to +2.45 mm/s, so one outside that range may be further off."], "values": {"sites": {"Au": {"isomer_shift_mm_per_s": null, "quadrupole_splitting_mm_per_s": 2.61, "Vzz_1e21_V_per_m2": 24.6, "asymmetry": 0, "Vzz_axis": "along c"}}}, "structure": {"cell": {"a": 7.031, "c": 3.563}, "sites": [["Hf", "3f", 0.3854, 0, 0], ["Ni", "1a", 0, 0, 0], ["Au", "2d", "1/3", "2/3", 0.5], ["Zn", "3g", 0.7531, 0, 0.5]], "relaxed_in": "r²SCAN", "starting_structure": "a calculated one from the Open Quantum Materials Database"}, "ground_state": {"method": "r²SCAN", "program": "dft", "energy_above_hull_meV_per_atom": 33, "magnetic_order": "none"}, "notes_on_the_results": {"notes": ["The parameters are for atoms at rest. Velocities are for the γ ray of 77.3 keV. The splitting has the sign of eQVzz, for the ground level's tabulated quadrupole moment Q of +547 mb (Stone, IAEA, INDC(NDS)-0833, 2021).", "At Au the isomer shift comes out as +6.54 mm/s.", "By Löwdin's projections in the DFT code, Au's d orbitals hold 9.47 electrons, and dxy + dx²−y² − (dxz + dyz)/2 − dz² is +0.01, with z along the axis of Vzz. These counts move charge from anions to cations, so they compare only between sites with like neighbours, and to about 0.03 electron. A positive imbalance makes Vzz more positive, but uneven p orbitals, which aren't counted, often outweigh it.", "The isomer shift is against a source in Pt, from the density at the nucleus by a straight line that is fitted to the measured shifts of 12 sites. It misses those by nearly a fifth of their range, so the shift isn't given as a value."]}, "run_times": {"this_property": ["r²SCAN single point with electric field gradients (9 atoms, 3,312 k-points): 3.9 min on 4 vCPUs (Intel Xeon).", "r²SCAN single point with electric field gradients on a coarser k-mesh as a check (9 atoms, 1,458 k-points): 41 s on 4 vCPUs (Intel Xeon).", "r²SCAN single point (9 atoms, 686 k-points): 52 s on 4 vCPUs (AMD EPYC).", "Together these used 22 vCPU-minutes."]}}